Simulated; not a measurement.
{"series": "Capture at the (+4/+3) level of defects on a site of O in β-Ga₂O₃", "what_changes": "the atom that is put in", "about": "These values are gathered from the members' own records, and the series may have further members that aren't given here. A pair of members is compared in the methods that have both. The methods disagree on it if two put it in opposite orders, each by more than any stated margin, and it's otherwise too close to tell if one is within that margin. Signs are counted likewise. A percentage is null where the mean size is within the margin. Agreement between methods doesn't show that they're right.", "quantities": [{"quantity": "the level above the valence band, in eV", "methods_and_checks": ["DFT, in supercells of 120 to 224 sites, with the screened hybrid HSE06, r²SCAN with 1/ε∞ of exact exchange (DD-r²SCAN), the middle-range hybrid HISS and plain r²SCAN. Each has its own band edges and its own curves, along the line between the two charges' minima. A small v is a vacancy. HSE06's levels passed their lab check, missing 55 measured ones, mostly in Si, Ge and GaN, by 0.13 eV on average (10% of the gap), while HISS's and r²SCAN's failed it. HSE06's differences within a host missed by 0.14 eV, nearly their own mean size, its only three in oxides were about 0.4 eV too shallow, and no gate oxide or silicon nitride was checked."], "members": [{"member": "N_O", "note": "It lies on site 1 of O's 3 kinds (3 Ga at a mean 1.91 Å in the crystal). +3 is never the stable charge. Its own record has further notes. In N_O(+4), N has left its site. In N_O(+3), N has left its site.", "HSE06": 1.09, "DD-r²SCAN": 1.86, "HISS": 1.77}, {"member": "P_O", "note": "It lies on site 2 of O's 3 kinds (4 Ga at a mean 2.01 Å in the crystal). +4 is never the stable charge. Its own record has further notes. In P_O(+4), P has left its site. In P_O(+3), P has left its site.", "HSE06": 1.58, "DD-r²SCAN": 2.31, "HISS": 2.13, "r²SCAN": 0.74}, {"member": "S_O", "note": "It lies on site 1 of O's 3 kinds (3 Ga at a mean 1.91 Å in the crystal). +3 is never the stable charge. Its own record has further notes. In S_O(+4), S has left its site. The search for starts, in HSE06 or r²SCAN, met a state well under its own lowest S_O(+4), at this charge or another, in which the host had rearranged further or another defect had formed. That state wasn't taken as a start.", "HSE06": 1.81, "DD-r²SCAN": 2.42, "HISS": 2.51, "r²SCAN": 0.67}, {"member": "As_O", "note": "It lies on site 2 of O's 3 kinds (4 Ga at a mean 2.01 Å in the crystal). +4 is never the stable charge. Its own record has further notes. In As_O(+4), As has left its site. In As_O(+3), As has left its site.", "HSE06": 1.82, "DD-r²SCAN": 2.5, "r²SCAN": 1.01}, {"member": "Te_O", "note": "It lies on site 1 of O's 3 kinds (3 Ga at a mean 1.91 Å in the crystal). +3 is never the stable charge. Its own record has further notes.", "HSE06": 1.94, "DD-r²SCAN": 2.58, "HISS": 2.63, "r²SCAN": 0.97}]}, {"quantity": "the mean of the two charges' relaxation energies, in eV", "methods_and_checks": ["DFT, in supercells of 120 to 224 sites, with the screened hybrid HSE06, r²SCAN with 1/ε∞ of exact exchange (DD-r²SCAN), the middle-range hybrid HISS and plain r²SCAN. Each has its own band edges and its own curves, along the line between the two charges' minima. A small v is a vacancy. These missed their lab check: 20 in HSE06, mostly in GaN, were too large by 0.17 eV on average (53% of their mean), as an offset and not a factor, though changes within a host were good to 28%."], "members": [{"member": "N_O", "note": "It lies on site 1 of O's 3 kinds (3 Ga at a mean 1.91 Å in the crystal). +3 is never the stable charge. Its own record has further notes. In N_O(+4), N has left its site. In N_O(+3), N has left its site. r²SCAN's rests on an extended curve.", "HSE06": 1.71, "DD-r²SCAN": 1.8, "HISS": 1.82, "r²SCAN": 1.53}, {"member": "P_O", "note": "It lies on site 2 of O's 3 kinds (4 Ga at a mean 2.01 Å in the crystal). +4 is never the stable charge. Its own record has further notes. In P_O(+4), P has left its site. In P_O(+3), P has left its site.", "HSE06": 1.6, "DD-r²SCAN": 1.68, "HISS": 1.74, "r²SCAN": 1.46}, {"member": "S_O", "note": "It lies on site 1 of O's 3 kinds (3 Ga at a mean 1.91 Å in the crystal). +3 is never the stable charge. Its own record has further notes. In S_O(+4), S has left its site. HSE06's, DD-r²SCAN's, HISS's and r²SCAN's rest on an extended curve. In r²SCAN the relaxation energy of S_O(+4) is from a calculated point that the curves leave out, where the carrier has partly spread."}, {"member": "As_O", "note": "It lies on site 2 of O's 3 kinds (4 Ga at a mean 2.01 Å in the crystal). +4 is never the stable charge. Its own record has further notes. In As_O(+4), As has left its site. In As_O(+3), As has left its site.", "HSE06": 1.56, "DD-r²SCAN": 1.64, "HISS": 1.69, "r²SCAN": 1.42}, {"member": "Te_O", "note": "It lies on site 1 of O's 3 kinds (3 Ga at a mean 1.91 Å in the crystal). +3 is never the stable charge. Its own record has further notes. HSE06's, DD-r²SCAN's, HISS's and r²SCAN's rest on an extended curve.", "HSE06": 1.92, "DD-r²SCAN": 2.16, "HISS": 2.24, "r²SCAN": 1.7}]}, {"quantity": "the classical barrier to capturing an electron, in eV, where the level is in the gap and the curves give one under 2.5", "methods_and_checks": ["DFT, in supercells of 120 to 224 sites, with the screened hybrid HSE06, r²SCAN with 1/ε∞ of exact exchange (DD-r²SCAN), the middle-range hybrid HISS and plain r²SCAN. Each has its own band edges and its own curves, along the line between the two charges' minima. A small v is a vacancy. These missed their lab check: half of 16 in HSE06 were 0.12 to 2.3 eV where the measured activation energy is under 0.09, so a high one doesn't show that the real capture is slow."], "members": [{"member": "N_O", "note": "It lies on site 1 of O's 3 kinds (3 Ga at a mean 1.91 Å in the crystal). +3 is never the stable charge. Its own record has further notes. In N_O(+4), N has left its site. In N_O(+3), N has left its site. r²SCAN's rests on an extended curve."}, {"member": "P_O", "note": "It lies on site 2 of O's 3 kinds (4 Ga at a mean 2.01 Å in the crystal). +4 is never the stable charge. Its own record has further notes. In P_O(+4), P has left its site. In P_O(+3), P has left its site. r²SCAN's rests on an extended curve."}, {"member": "S_O", "note": "It lies on site 1 of O's 3 kinds (3 Ga at a mean 1.91 Å in the crystal). +3 is never the stable charge. Its own record has further notes. In S_O(+4), S has left its site. HSE06's, DD-r²SCAN's, HISS's and r²SCAN's rest on an extended curve.", "HISS": 0.0}, {"member": "As_O", "note": "It lies on site 2 of O's 3 kinds (4 Ga at a mean 2.01 Å in the crystal). +4 is never the stable charge. Its own record has further notes. In As_O(+4), As has left its site. In As_O(+3), As has left its site."}, {"member": "Te_O", "note": "It lies on site 1 of O's 3 kinds (3 Ga at a mean 1.91 Å in the crystal). +3 is never the stable charge. Its own record has further notes. HSE06's, DD-r²SCAN's, HISS's and r²SCAN's rest on an extended curve.", "HSE06": 0.03, "HISS": 0.06}]}, {"quantity": "the classical barrier to capturing a hole, in eV, where the level is in the gap and the curves give one under 2.5", "methods_and_checks": ["DFT, in supercells of 120 to 224 sites, with the screened hybrid HSE06, r²SCAN with 1/ε∞ of exact exchange (DD-r²SCAN), the middle-range hybrid HISS and plain r²SCAN. Each has its own band edges and its own curves, along the line between the two charges' minima. A small v is a vacancy. These missed their lab check: half of 16 in HSE06 were 0.12 to 2.3 eV where the measured activation energy is under 0.09, so a high one doesn't show that the real capture is slow."], "members": [{"member": "N_O", "note": "It lies on site 1 of O's 3 kinds (3 Ga at a mean 1.91 Å in the crystal). +3 is never the stable charge. Its own record has further notes. In N_O(+4), N has left its site. In N_O(+3), N has left its site.", "HSE06": 0.07, "DD-r²SCAN": 0.0, "HISS": 0.0}, {"member": "P_O", "note": "It lies on site 2 of O's 3 kinds (4 Ga at a mean 2.01 Å in the crystal). +4 is never the stable charge. Its own record has further notes. In P_O(+4), P has left its site. In P_O(+3), P has left its site.", "HSE06": 0.03, "r²SCAN": 0.07}, {"member": "S_O", "note": "It lies on site 1 of O's 3 kinds (3 Ga at a mean 1.91 Å in the crystal). +3 is never the stable charge. Its own record has further notes. In S_O(+4), S has left its site. r²SCAN's rests on an extended curve."}, {"member": "As_O", "note": "It lies on site 2 of O's 3 kinds (4 Ga at a mean 2.01 Å in the crystal). +4 is never the stable charge. Its own record has further notes. In As_O(+4), As has left its site. In As_O(+3), As has left its site.", "r²SCAN": 0.07}, {"member": "Te_O", "note": "It lies on site 1 of O's 3 kinds (3 Ga at a mean 1.91 Å in the crystal). +3 is never the stable charge. Its own record has further notes.", "HSE06": 0.0}]}]}